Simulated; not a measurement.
{"formula": "Na2CeNpBr8", "space_group": "P-1", "property": "effective masses", "method": {"name": "r²SCAN+U without spin–orbit coupling or phonons, as the bare bands' conductivity masses, averaged over each edge's carriers at 300 K", "program": "The DFT code and BoltzTraP2 26.3.1"}, "notes": ["A carrier's mass is the harmonic mean over directions.", "The distance to the next band is the least at one k-point, among the states within 0.1 eV of the edge.", "A density-of-states mass is that of one band with both spins which would hold as many carriers.", "The moments are held in their order, which a real crystal may have lost at 300 K. Another order, even of nearly the same energy, can halve or double a heavy mass.", "Values are capped at 50 mₑ. A heavier mass is only rough, and the interpolation's noise can make it far too light.", "These masses can depend strongly on the U, and with the same U two codes differed by a quarter in one of our tests. Real carriers in such a crystal may hop as small polarons, which are left out.", "In reality an actinide's 5f bands are much changed by spin–orbit coupling and by correlation, which are left out, so the figures for any edge that is made of them are only a rough guide.", "Coordinates of k are in the reciprocal axes of the conventional cell.", "The remaining notes are on the crystal's structure and ground state.", "A partly filled 5f shell has several states in r²SCAN, and a calculation can end in one that is up to 0.1 eV per atom above the lowest, with another gap and another ranking of the magnetic orders.", "The ground state's moments on neptunium are the spins alone, without the orbital moments that spin–orbit coupling brings. The real moments on neptunium, and their order, may be quite different, or they may vanish.", "An order of f orbitals can distort a crystal far more here than it really does.", "r²SCAN puts the filled 5f levels of neptunium too high and the empty ones too low, so the real gap may be much wider than r²SCAN's, as it was by 1.5 to 2 eV in our tests of three dioxides.", "With spin–orbit coupling a gap in r²SCAN+U is usually too narrow, so it needn't be nearer the real one than the gap without.", "r²SCAN+U can choose the wrong magnetic order, or give one to a crystal that really has none."], "caution": "Some of these results are doubtful; see the notes after them.", "values": {"electron_mass_mₑ": 14, "electron_masses_by_direction_mₑ": {"along c": 4.9, "at 19° from [110]": "over 50", "at 22° from [1−10]": "over 50"}, "electron_density_of_states_mass_mₑ": 10, "effective_density_of_conduction_states_at_300_K_per_cm3": 8e+20, "conduction_bottom_at": "zone-boundary point k = (−0.5, 0.5, 0.5)", "distance_to_the_next_conduction_band_of_its_spin_eV": 0.0, "distance_to_the_conduction_bottom_of_the_other_spin_eV": 0.87, "hole_mass_mₑ": 27, "hole_masses_by_direction_mₑ": {"at 4° from [110]": 11, "at 3° from the normal to the ab plane": "over 50", "at 7° from [1−10]": "over 50"}, "hole_density_of_states_mass_mₑ": 7.9, "effective_density_of_valence_states_at_300_K_per_cm3": 5.5e+20, "valence_top_at": "Γ", "distance_to_the_next_valence_band_of_its_spin_eV": 0.09, "distance_to_the_valence_top_of_the_other_spin_eV": 1.77}, "structure": {"cell": {"a": 6.706, "b": 7.025, "c": 8.883, "alpha": 90.48, "beta": 90.49, "gamma": 92.67}, "sites": [["Na", "2i", 0.4989, 0.4981, 0.7491], ["Ce", "1a", 0, 0, 0], ["Np", "1b", 0, 0, 0.5], ["Br", "2i", 0.2282, 0.8396, 0.7483], ["Br", "2i", 0.2326, 0.8449, 0.2525], ["Br", "2i", 0.2636, 0.3312, 0.4959], ["Br", "2i", 0.2654, 0.3321, 0.9988]], "relaxed_in": "r²SCAN+U (U = 1 eV on Ce)", "starting_structure": "a calculated one from the Alexandria database"}, "ground_state": {"method": "r²SCAN+U", "program": "dft", "energy_above_hull_meV_per_atom": 40, "magnetic_order": "ferromagnetic", "kind_of_order_is_decided_in_this_method": false}, "notes_on_the_results": {"notes": ["Electrons, whose edge lies at the zone-boundary point k = (−0.5, 0.5, 0.5): 4.90 mₑ along c, 310 at 19° from [110] and 950 at 22° from [1−10], with a harmonic mean of 14.4. Their density-of-states mass, that of one band with both spins which would hold as many carriers as all their valleys do, is 10.1 mₑ. At the edge's own wavevector, the next band of its spin lies 0.12 eV higher. Among the states within 0.1 eV of the edge, that vertical distance falls to zero. The other spin's edge lies about 0.87 eV higher.", "Holes, whose edge lies at Γ: 11.3 mₑ at 4° from [110], 65 at 3° from the normal to the ab plane and 140 at 7° from [1−10], with a harmonic mean of 27.1. Their density-of-states mass, that of one band with both spins which would hold as many carriers as all their valleys do, is 7.86 mₑ. At the edge's own wavevector, the next band of its spin lies 0.17 eV lower. Among the states within 0.1 eV of the edge, that vertical distance falls to about 0.09 eV. The other spin's edge lies about 1.77 eV lower.", "HSE06 puts the conduction bottom at Γ, so the electrons' masses may differ from these.", "The gap of these bands, 1.42 eV, is well under HSE06's, 3.36, so their edges may be other states than the real ones, or have other shapes.", "The conduction band may be cerium's 4f, which r²SCAN misplaces.", "The remaining notes are on the crystal's structure and ground state.", "The magnetic order is undecided, since the states that were compared may fill their orbitals differently."], "on_the_method": {"known_error": "We have no test on magnets or on bands as narrow as its electrons' and holes', whose masses depend strongly on the functional and the U, and whose real carriers often hop as small polarons."}}, "run_times": {"this_property": ["r²SCAN+U single point with band energies, 4 runs (12 atoms, 96 k-points, spin-polarised): from 4.4 min (bands at 320 k-points) to 5.4 min (bands at 309 k-points) on 16 vCPUs (Intel Xeon), summing to 19 min.", "BoltzTraP2, band interpolation and Boltzmann transport (12 atoms, 8 bands, 340 irreducible k-points): 4 s on 4 vCPUs (AMD EPYC).", "Together these used 5.2 vCPU-hours."]}}